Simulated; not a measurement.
{"formula": "Ba3CeVS6", "space_group": "R-3c", "property": "Bader charges", "method": {"name": "r²SCAN+rVV10, with Bader's analysis of the density", "program": "our DFT code", "known_error": "In our tests on over 100 crystals, our DFT code's and VASP's mean charges of an element differed by 0.01 e in the median, and by about 0.3 e at most, in perchlorates, where our DFT code's match a calculation with all the electrons."}, "notes": ["A Bader charge is not an oxidation state: in a salt it's usually smaller, and in an alloy it also counts how the atoms share the space.", "Our own script averages the atoms' charges, and gives any maximum of the density on a bond between two like atoms of a non-metal or metalloid to those atoms.", "The remaining notes are on the crystal's structure and ground state.", "r²SCAN leaves the 4f electron of trivalent Ce at the Fermi level, which can make an insulator a metal. A partly filled 4f shell has several states in r²SCAN, and a calculation can end in one that is up to 0.1 eV per atom above the lowest.", "Beside the open 4f shell of trivalent Ce, Eu or Yb, the gap in r²SCAN+rVV10 usually opens at the 4f levels, and was 4 to 8 times too narrow in our tests on five oxides.", "r²SCAN+rVV10 can choose the wrong magnetic order, or give one to a crystal that really has none."], "caution": "The crystal's structure or ground state is in some doubt; see the notes after the results.", "values": {"mean_charges_e": {"Ba": 1.48, "Ce": 1.87, "V": 1.42, "S": -1.29}, "mean_basin_volumes_Å3": {"Ba": 26.1, "Ce": 19.9, "V": 10.7, "S": 29.2}}, "structure": {"cell": {"a": 12.006, "c": 13.65}, "sites": [["Ba", "18e", 0.3767, 0, 0.25], ["Ce", "6a", 0, 0, 0.25], ["V", "6b", 0, 0, 0], ["S", "36f", 0.0244, 0.1785, 0.3879]], "relaxed_in": "r²SCAN+rVV10", "starting_structure": "a guess, made by putting other elements into another crystal's structure, and relaxing or resizing it with learned potentials"}, "ground_state": {"method": "r²SCAN+rVV10", "program": "our DFT code", "energy_above_hull_meV_per_atom": 0, "magnetic_order": "ferromagnetic", "kind_of_order_is_decided_in_this_method": false}, "notes_on_the_results": {"notes": ["The remaining notes are on the crystal's structure and ground state.", "The magnetic order is undecided, since the lowest states are too close to rank with confidence.", "The V ions lie on a symmetry axis and, by a rough count from the net moment, may have their d level partly filled, and no run started from a Jahn–Teller distortion that alternates from ion to ion. So r²SCAN+rVV10 could have missed a gap that needs such a distortion, or an order of the orbitals or charges."]}, "run_times": {"this_property": ["Our DFT code, r²SCAN+rVV10 single point with Bader charges (22 atoms, 160 k-points, spin-polarised): 2.7 min on 16 vCPUs (Intel Xeon)."]}}